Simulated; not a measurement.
{"formula": "IrAuIn3", "space_group": "P2", "property": "plasma frequency and Fermi velocity", "method": {"name": "r²SCAN", "program": "The DFT code and BoltzTraP2 26.3.1", "known_error": "In our tests on 28 metals, its plasma frequencies missed the measured ones by 13% in the median and were mostly too high, most of all in the magnets Fe and FeSn, at 1.7 and 2.6 times the measured."}, "notes": ["BoltzTraP2 interpolated the bands from 683 irreducible k-points. The sums over the Fermi surface are at 300 K, without spin–orbit coupling. The plasma frequency is Drude's, unscreened. All electrons are taken to have one mean free path λ, which isn't calculated. Correlations that make electrons heavier are left out."], "values": {"plasma_frequency_eV": 3.64, "rms_fermi_velocity_1e5_m_per_s": 5.96, "resistivity_times_mean_free_path_1e-16_ohm_m2": 23.6, "lowest_plasma_frequency_eV": 2.79, "highest_plasma_frequency_eV": 4.26, "resistivity_times_mean_free_path_along_best_axis_1e-16_ohm_m2": 18.3, "resistivity_times_mean_free_path_along_worst_axis_1e-16_ohm_m2": 34.1}, "structure": {"cell": {"a": 5.173, "b": 5.259, "c": 8.262, "beta": 91.36}, "sites": [["Ir", "2e", 0.2481, 0, 0.2795], ["Au", "2e", 0.379, 0.636, 0.835], ["In", "1a", 0, 0.8951, 0], ["In", "1c", 0.5, 0.1896, 0], ["In", "2e", 0.1337, 0.4906, 0.2778], ["In", "2e", 0.2518, 0.015, 0.6079]], "relaxed_in": "r²SCAN", "starting_structure": "a calculated one from the Alexandria database"}, "ground_state": {"method": "r²SCAN", "program": "dft", "energy_above_hull_meV_per_atom": 106, "magnetic_order": "none"}, "notes_on_the_results": {"notes": ["The plasma frequency is 4.26 eV at 10° from the normal to the bc plane, 3.73 along b and 2.79 at 10° from c, with a root mean square of 3.64. On their own k-mesh, these sums have 0.32 states per eV and atom at the Fermi level.", "The resistivity times λ is 18.3 × 10⁻¹⁶ Ω m² at 12° from the normal to the bc plane, 23.3 along b and 34.1 at 12° from c, with a harmonic mean of 23.6."]}, "run_times": {"this_property": ["r²SCAN single point with band energies, 5 runs (10 atoms, 192 k-points): from 17 s (bands at 102 k-points) to 44 s (bands at 683 k-points) on 16 vCPUs, summing to 2.6 min.", "BoltzTraP2, band interpolation and Boltzmann transport, 3 runs (10 atoms): from 5 s (4 bands, 102 irreducible k-points) to 7 s (6 bands, 683 irreducible k-points) on 4 vCPUs (AMD EPYC), summing to 17 s.", "Together these used 43 vCPU-minutes."]}}